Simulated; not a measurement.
{"formula": "La3Ru2Sn3", "space_group": "C2/m", "property": "relaxed structure and formation energy", "method": {"name": "r²SCAN", "program": "dft", "known_error": "On alloys and other crystals with few anions or none in our tests, it missed measured formation enthalpies by 0.05 eV per atom and volumes by 1.5% on average. Its competing phases and elements may have used one too. Put on one zero, their energies agreed within 0.13 meV per atom in nine of ten, but about one magnetic run in fifty ended in another state."}, "notes": ["A learned potential took the relaxation's first steps, and DFT finished it. No distortion of lower symmetry was looked for, except any that an order of spins or orbitals brings, so the crystal may be unstable against one.", "The values with spin–orbit coupling rest on a further run, with no atom moved. All the others leave it out.", "The hull is built from a list of measured and predicted phases of these elements, in the same method. Most of those were relaxed by a learned potential and then loosely by DFT, which in a few left the potential's cell as it was.", "In our tests the cohesive energies of 22 transition metals missed by 0.4 eV per atom on average, and a compound carries its elements' errors in proportion.", "The states at the Fermi level are averaged over about 0.1 eV.", "A label such as La1 counts that element's sites, in the structure's order.", "The formation energy is relative to double hcp La, hcp Ru and grey Sn.", "Our list of phases has no other structure of this formula, so none was compared.", "r²SCAN puts grey tin, the reference for Sn, about 0.1 eV per atom too far below white tin, the metal (against the real difference in Mehl et al., arXiv:2010.07168). So a metal's formation energy can be about 0.1 eV too high for each Sn atom, as our fit to measured intermetallics also finds, with a wide scatter. That changes its energy above the hull only where elemental Sn is a competing phase."], "values": {"formation_energy_eV_per_atom": -0.679, "energy_above_hull_meV_per_atom": 21, "cohesive_energy_eV_per_atom": 4.95, "band_gap_eV": 0.0, "states_at_fermi_level_per_eV_per_atom": 0.59, "unenhanced_sommerfeld_coefficient_mJ_per_K2_per_mol_of_atoms": 1.39, "density_g_per_cm3": 7.76, "volume_Å3_per_atom": 26.06, "magnetic_order": "none", "formation_energy_with_spin_orbit_eV_per_atom": -0.679, "band_gap_with_spin_orbit_eV": 0.0, "states_at_fermi_level_with_spin_orbit_per_eV_per_atom": 0.6, "dimensions_of_bonding": 3, "is_polar": false, "nearest_neighbours_Å": {"La–Ru": 2.66, "Ru–Sn": 2.66, "La–Sn": 3.35, "Sn–Sn": 3.43}, "neighbours": {"La1": "8 Sn (4 at 3.35 and 4 at 3.55 Å), 2 Ru at 3.45 Å and 4 La (2 at 3.79 and 2 at 3.85 Å)", "La2": "4 Ru (1 at 2.66, 1 at 2.70 and 2 at 3.47 Å, the nearest two 152° apart), 7 Sn at 3.50 to 3.70 Å and 4 La (1 at 3.79, 2 at 3.82 and 1 at 3.85 Å)", "Ru": "3 Sn (2 at 2.66 and 1 at 2.78 Å), 5 La (2 at 2.66 to 2.70 and 3 at 3.45 to 3.47 Å) and 2 Ru at 3.05 Å", "Sn1": "4 Sn (2 at 3.43 and 2 at 3.55 Å) and 8 La (4 at 3.55 and 4 at 3.70 Å)", "Sn2": "3 Ru (2 at 2.66 and 1 at 2.78 Å), 7 La at 3.35 to 3.61 Å and 2 Sn at 3.43 and 3.55 Å"}, "lowest_mixture_of_other_formulas": [{"formula": "LaRuSn", "space_group": "C2/m", "share_of_atoms": 0.75, "formation_energy_eV_per_atom": -0.627, "structure_is_by_analogy": true}, {"formula": "LaSn", "space_group": "Cmcm", "share_of_atoms": 0.25, "formation_energy_eV_per_atom": -0.919, "structure_is_from": "the Materials Project"}], "energy_above_that_mixture_meV_per_atom": 21}, "structure": {"cell": {"a": 16.809, "b": 4.826, "c": 5.199, "beta": 98.56}, "sites": [["La", "2a", 0, 0, 0], ["La", "4i", 0.1684, 0, 0.5737], ["Ru", "4i", 0.2074, 0, 0.0963], ["Sn", "2d", 0, 0.5, 0.5], ["Sn", "4i", 0.3598, 0, 0.9477]], "relaxed_in": "r²SCAN", "before_relaxation": {"source": "a calculated one from the Alexandria database", "space_group": "C2/m", "cell": {"a": 16.747, "b": 4.835, "c": 5.224, "beta": 98.47}, "sites": [["La", "2a", 0, 0, 0], ["La", "4i", 0.1683, 0, 0.5777], ["Ru", "4i", 0.2086, 0, 0.0998], ["Sn", "2d", 0, 0.5, 0.5], ["Sn", "4i", 0.3619, 0, 0.9432]]}}, "notes_on_the_results": {"notes": ["No lower state came from starting with parallel or opposed spins."]}, "run_times": {"relaxation_and_ground_state": ["The learned potential PET-MAD, first guess at the structure, which DFT may not use (8 atoms): 11 s on 4 vCPUs (Intel Xeon).", "r²SCAN single point, 4 runs (8 atoms): from 16 s (192 k-points, light settings) to 21 s (48 k-points, spin-polarised) on 4 vCPUs (AMD EPYC), summing to 72 s.", "r²SCAN single point, 9 runs: from 13 s (8 atoms, 420 k-points) to 26 s (16 atoms, 96 k-points, spin-polarised, light settings) on 16 vCPUs, summing to 2.5 min.", "r²SCAN relaxation (8 atoms, 196 k-points, 9 steps): 20 s on 16 vCPUs (AMD EPYC).", "r²SCAN single point with band energies (8 atoms, 240 k-points, bands at 311 k-points): 15 s on 16 vCPUs (AMD EPYC).", "r²SCAN single point with density of states (8 atoms, 100 k-points, 800-point k-mesh for the density of states): 12 s on 16 vCPUs (AMD EPYC).", "r²SCAN+SOC single point with density of states (8 atoms, 100 k-points, 800-point k-mesh for the density of states): 47 s on 16 vCPUs (AMD EPYC).", "Together these used 71 vCPU-minutes."]}}